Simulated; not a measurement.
{"formula": "FeGaRuO6", "space_group": "P-31c", "property": "lattice thermal conductivity", "of": {"temperature_K": 300}, "method": {"name": "the phonons' Boltzmann equation with three-phonon, four-phonon and isotope scattering but none by electrons or spins, and wave-like tunnelling between branches, on forces from r²SCAN+U", "program": "The DFT code, phono3py 4.13 and FourPhonon 1.3, with our own scripts for the force constants", "known_error": "In our test on six metals, against the lattice's part in published calculations that have the electrons' scattering, three came within 15% and three were about 2 to 4 times too high, and four carbides and nitrides that we checked for their high values were 4 to 9 times too high."}, "notes": ["The crystal is taken as perfectly ordered, and any mixing of its elements on one kind of site, as in a solid solution, would usually lower the conductivity, and greatly if their masses differ widely.", "The conductivity is a mean over directions, for the perfect lattice as it is at 0 K, whether or not that survives to this temperature.", "The force constants were fitted to the forces in 78 randomly displaced supercells, without the long-range forces of Born charges, which need a gap.", "The forces are those of the ferrimagnetic state that was calculated, at 0 K. Heat that the spins carry is left out, and so is their scattering of phonons. That scattering would lower the lattice's part, above all where the spins are disordered.", "The strongest bonds set the cubic forces' share, which says little of a loosely held atom.", "The carriers' medians are weighted by the heat that each mode carries, and that of the free path needn't be the product of the other two. These medians follow whichever modes still carry the heat, so more scattering can raise them.", "Branches are counted from the lowest at each wavevector.", "The phonons' mesh has 405 wavevectors, and a listed mode's share of the heat is that of all its equivalent wavevectors together. The modes nearest Γ also stand for the longer waves that the mesh misses, so their shares, and those of the lowest frequencies, depend on the mesh.", "Tunnelling between branches is in the conductivity, and is left out of the shares of the heat and of the medians.", "The heat capacity and the diffusivity too are the vibrations' alone.", "The supercells' electrons are smeared by 0.2 eV, which weakens any anomaly that comes from the Fermi surface.", "Wavevectors q are in the reciprocal axes of the conventional cell.", "The remaining notes are on the crystal's structure and ground state.", "r²SCAN+U can choose the wrong magnetic order, or give one to a crystal that really has none."], "caution": "Some of these results are doubtful; see the notes after them.", "values": {"conductivity_W_per_m_K": 5.2, "conductivity_by_axis_W_per_m_K": {"a": 5.5, "b": 5.5, "c": 4.6}, "isotopically_pure_conductivity_W_per_m_K": 5.2, "conductivity_in_100_nm_grains_W_per_m_K": 3.7, "conductivity_by_axis_within_one_100_nm_grain_W_per_m_K": {"a": 3.9, "b": 3.9, "c": 3.3}, "frequency_below_which_heat_is_carried_in_100_nm_grains_cm-1": {"50%": 89, "90%": 207}, "percent_of_heat_by_the_lowest_three_branches_in_100_nm_grains": 61, "lattice_thermal_diffusivity_mm2_per_s": 1.7, "isochoric_heat_capacity_MJ_per_m3_K": 3.07, "heat_carriers": {"median_free_path_nm": 31, "median_speed_km_per_s": 3.6, "median_lifetime_ps": 6.1, "percent_of_heat_capacity_that_carries_half_the_heat": 0.59}, "frequency_below_which_heat_is_carried_cm-1": {"50%": 70, "90%": 175}, "percent_of_heat_by_frequency_cm-1": {"0 to 50": 27, "50 to 75": 25, "75 to 100": 15, "100 to 125": 11, "125 to 150": 6, "150 to 175": 5, "175 to 200": 3, "200 to 225": 2, "225 to 250": 1, "over 250": 5}, "percent_of_heat_by_branch": {"1": 25, "2": 22, "3": 24, "4": 3, "5": 5, "6": 1, "7 to 54": 20}, "modes_that_carry_the_most_heat": [{"branch": 3, "at": "q = (1/9, 0, 0)", "equivalent_wavevectors": 6, "frequency_cm-1": 65, "speed_km_per_s": 7.3, "lifetime_ps": 16, "percent_of_heat": 10.5}, {"branch": 1, "at": "q = (1/9, 0, 1/5)", "equivalent_wavevectors": 12, "frequency_cm-1": 41, "speed_km_per_s": 3.4, "lifetime_ps": 37, "percent_of_heat": 9.2}, {"branch": 2, "at": "q = (1/9, 0, 0)", "equivalent_wavevectors": 6, "frequency_cm-1": 35, "speed_km_per_s": 4.0, "lifetime_ps": 35, "percent_of_heat": 7.1}, {"branch": 3, "at": "q = (1/9, 0, 1/5)", "equivalent_wavevectors": 12, "frequency_cm-1": 81, "speed_km_per_s": 6.7, "lifetime_ps": 5.0, "percent_of_heat": 4.7}, {"branch": 3, "at": "q = (0, 0, 1/5)", "equivalent_wavevectors": 2, "frequency_cm-1": 49, "speed_km_per_s": 6.1, "lifetime_ps": 28, "percent_of_heat": 4.3}, {"branch": 2, "at": "q = (1/9, 0, 1/5)", "equivalent_wavevectors": 12, "frequency_cm-1": 45, "speed_km_per_s": 3.8, "lifetime_ps": 10, "percent_of_heat": 3.0}, {"branch": 1, "at": "q = (1/9, 0, 0)", "equivalent_wavevectors": 6, "frequency_cm-1": 33, "speed_km_per_s": 3.8, "lifetime_ps": 11, "percent_of_heat": 2.0}, {"branch": 2, "at": "q = (2/9, −1/9, 1/5)", "equivalent_wavevectors": 6, "frequency_cm-1": 65, "speed_km_per_s": 3.5, "lifetime_ps": 16, "percent_of_heat": 1.7}], "heat_capacity_weighted_anharmonic_linewidth_percent_of_frequency": 2.4, "cubic_forces_at_classical_thermal_displacements_percent_of_harmonic": 16, "four_phonon_percent_of_heat_carrying_phonons_scattering": 4, "tunnelling_percent_of_conductivity": 7}, "structure": {"cell": {"a": 4.961, "c": 8.637}, "sites": [["Fe", "2b", 0, 0, 0], ["Ga", "2c", "1/3", "2/3", 0.25], ["Ru", "2d", "2/3", "1/3", 0.25], ["O", "12i", 0.0078, 0.3479, 0.6286]], "relaxed_in": "r²SCAN+U (U = 2.5 eV on Fe)", "starting_structure": "a calculated one from the Alexandria database"}, "ground_state": {"method": "r²SCAN+U", "program": "dft", "energy_above_hull_meV_per_atom": 100, "magnetic_order": "ferrimagnetic"}, "notes_on_the_results": {"notes": ["In r²SCAN+U the crystal has no gap, or one of under 0.1 eV. Heat that electrons carry, which is most of a good metal's, is left out, and so is their scattering of phonons. In our test, InAs, InSb and black phosphorus, whose calculated gaps are under 0.1 eV, came within 13% of their measured conductivities. Cu, TiC and θ-TaN came within 15% of the lattice's part in published calculations that have that scattering, but W was 4 times as high. Al was about 2 to 3.5 times as high as published even without it. TiN, HfN, TaC and NbC, which were checked for their high values, were 4 to 9 times as high as published lattice parts.", "The conductivity would be 4% higher without four-phonon scattering, and 1% higher in the relaxation-time approximation.", "Our own correction for the longest sound waves, which phono3py's mesh samples poorly, gives 16% of the conductivity.", "The grains' walls are taken to scatter every phonon. The conductivity in grains includes 0.38 W/(m K) of tunnelling, which was calculated again with the walls' scattering added to the modes' widths. The values by axis within one grain include tunnelling.", "Tunnelling isn't calculated again for the mean values without four-phonon scattering and with one isotope of each element, but is held at 0.38 W/(m K).", "By the fitted force constants, the lowest optical mode at Γ is 115 cm⁻¹, moving the atoms mostly perpendicular to c, with 37% of its kinetic energy on Ru, 36% on Ga and 28% on O; and the lowest mode of the waves that double the cell, at A, is 73 cm⁻¹, moving the atoms mostly perpendicular to c, with 32% of its kinetic energy on Ru, 28% on O, 24% on Ga and 15% on Fe. A mode can be low because its atoms are heavy, so these shares needn't show which atom is held most loosely.", "A separate calculation of its harmonic spectrum, by frozen waves, found no imaginary mode at its own wavevectors.", "The remaining notes are on the crystal's structure and ground state.", "The Ru ions lie on a symmetry axis and, by a rough count from the net moment, may have their d level partly filled. Uniform strains that split it led to no clearly lower state, but no run started from a Jahn–Teller distortion that alternates from ion to ion. So r²SCAN+U could have missed a gap that needs such a distortion, or an order of the orbitals or charges.", "The crystal comes out as a metal with its U, which suits insulators: a U favours moments, and an order of charges or orbitals that would open a gap can be missed.", "The ground state leaves out spin–orbit coupling, which is strong on Ru, and can change or remove the moments, and with them the order and any gap."]}, "run_times": {"this_property": ["Drawing of randomly displaced supercells: 2 s on 4 vCPUs (Intel Xeon).", "r²SCAN+U single point, 82 runs (spin-polarised): from 36 s (54 atoms, 3×3×3 k-mesh) to 3.8 min (90 atoms, 48 k-points) on 16 vCPUs (AMD EPYC), summing to 2.1 h.", "phono3py and FourPhonon, phonon Boltzmann transport with three-phonon scattering and randomly sampled four-phonon processes, after a fit of force constants to given forces (18 atoms, 405 three-phonon q-points): 3.5 min on 16 vCPUs (AMD EPYC).", "Together these used 34 vCPU-hours."]}}